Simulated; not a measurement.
{"property": "hyperfine couplings of a paramagnetic defect, as ESR and ENDOR would see them", "host": "zinc-blende GaP", "formula": "GaP", "defect": "Si on a site of Ga next to a vacancy of P", "symbol": "Si_Ga–v_P", "charge": 1, "spin_S": "1/2", "method": "Every coupling is calculated by DFT, and not measured, in the plane-wave PAW program VASP 6.6.1 (a patched build), with the tensors as in Szász, Hornos, Marsman and Gali (Phys. Rev. B 88, 075202). Each is under its method's name: the screened hybrid HSE06; DD-PBE0, an unscreened hybrid with a share of 1/ε∞ = 0.107 of exact exchange (with ε∞ from r²SCAN in our DFT code); the meta-GGA r²SCAN; or the GGA PBEsol. With less exact exchange a trapped carrier tends to spread further. The cell has 216 sites, on r²SCAN's lattice from our DFT code, with one mean-value k-point, a cutoff of 280 eV and the PAW files Ga_GW, P_GW and Si_GW. The starting structure and the spin came from an earlier search over sites, shapes and spins, in r²SCAN and HSE06 in our DFT code. HSE06 relaxed it at that spin, aiming at forces under 0.05 eV/Å. Each method was then made self-consistent at that one structure and spin, from HSE06's orbitals. To show the one k-point's error, which is probably smaller in the hybrids, PBEsol was also run on a 2×2×2 Monkhorst–Pack mesh. It leaves out the frozen core's polarisation at Ga, P and Si. No quadrupole coupling is given for Ga, as the field gradient there depends too much on the PAW file or on spin–orbit coupling. The calculation is scalar-relativistic, with no spin–orbit coupling, and so has no g shift and no orbital term. It has no vibrations either. Nuclear spins, moments and abundances are from EasySpin's table, after Stone (IAEA INDC(NDS)-0658 and 0650).", "lab_check": "For nuclei other than transition-metal guests' own, the method passed its check against 73 measured couplings of 45 centres: HSE06's median error in a coupling's size was 7%, with 65 within 30%. DD-PBE0's was 7%, r²SCAN's 10% and PBEsol's 19%. HSE06's median error in 16 measured quadrupole couplings' sizes was 8%, and 58 of 71 centres had the point group of their source's model. Signs weren't checked, and many of the measured values were read from abstracts or from others' tables. Another 8 measured centres have no finished calculation.", "known_error": "In tests in HSE06 on a few centres, the largest coupling of the atom with the most spin changed by up to 7% in a cell twice as large (5 centres, in SiC, AlN, Si₃N₄ and HfO₂), by up to 3% with a higher cutoff and finer grids (9 centres), and by under 1% when relaxed further (10). In the first two of those tests, weaker couplings changed by up to 11% and 6%. All of those were at the Γ point. For five more centres in smaller cells of InGaZnO₄, In₂O₃ and ZnO, three of them at a mean-value point, the higher cutoff and finer grids changed none by over 4%. In narrower gaps the spin reaches further, and the errors are larger: for Se⁺ in Si, in PBEsol, 512 sites on a mesh changed the nearest Si's coupling by about 20%, and a weaker one by over a factor of two. Each PAW file was tested on a few small radicals or free ions, against all-electron X2C in PySCF in the same functional, with the coupling's operator by our own code. Each isotope below has VASP's error in a for the worst test with s-like spin, and for the worst with pure p or d spin, whose a comes from polarisation alone, where there was such a test. Those errors are percentages of the all-electron HSE06 value, and a positive one lies on the side away from zero. With p or d spin, much of r²SCAN's and PBEsol's difference from HSE06 in a is this error in the core's treatment, so b and the atoms' spins compare the functionals more fairly. The field gradients weren't tested in that way. Quadrupole couplings of B, Zn, Ga, Ge and In may be somewhat off. Searching 61 defects again, with three times the random moves, found a lower state at 7 of their 183 stable charges (4%).", "definitions": "Couplings are for H = S·A·I, with the state's whole spin S, and include the sign of the isotope's magnetic moment. The isotropic part a is the contact term. The axial part b is half of the dipolar principal value of largest size, so an axial tensor has a + 2b along its axis and a − b across it. At g = 2, 28.0 MHz splits a line by 1 mT. Vzz is the electric field gradient's principal value of largest size, and η is |Vxx − Vyy|/|Vzz|. In the methods other than HSE06, b and Vzz are from the principal values whose axes lie nearest to HSE06's. An atom's spin is the net spin, in electrons, of all the space that is nearer to it than to any other atom, so a vacancy's is shared among its neighbours. The parts by angular momentum are those within its PAW sphere, which misses much of a diffuse orbital and can take in some of a neighbour's. Places are in Å from the defect's middle. They and the axes are in the Cartesian frame of the primitive cell below. A small v is a vacancy.", "notes": ["In the search this charge was never the lowest, at any Fermi level in the gap, so it would be seen only out of equilibrium, as after light or irradiation."], "structure_in_HSE06": {"in_words": "One Si lies on a 4-fold site of Ga, with 3 P at 2.29 Å. A 4-fold site of P is empty, 2.32 Å from the Si.", "atoms_as_element_x_y_z_spin": ["Si 0.67 -0.67 0.67 0.38", "Ga -1.99 -0.44 -1.82 0.09", "Ga -1.99 1.82 0.44 0.09", "P -0.59 -2.02 2.02 0.04", "P 2.03 -2.02 -0.58 0.05", "P 2.02 0.58 2.02 0.05", "Ga 0.83 2.20 -2.20 0.00"]}, "spin_on_all_atoms_by_element": {"HSE06": {"Ga": 0.31, "P": 0.31, "Si": 0.38}, "DD-PBE0": {"Ga": 0.31, "P": 0.33, "Si": 0.36}, "r²SCAN": {"Ga": 0.3, "P": 0.32, "Si": 0.38}, "PBEsol": {"Ga": 0.32, "P": 0.35, "Si": 0.33}, "PBEsol on the mesh": {"Ga": 0.31, "P": 0.38, "Si": 0.31}}, "isotopes": {"²⁹Si": {"I": "1/2", "γ/2π_MHz/T": -8.465, "natural_abundance_percent": 4.6832, "tests_on_radicals": {"with s-like spin": {"all_electron_a_in_HSE06_MHz": -416, "VASP's_error_percent": {"HSE06": 1, "r²SCAN": -5, "PBEsol": 2}}, "with pure p spin": {"all_electron_a_in_HSE06_MHz": -145, "VASP's_error_percent": {"HSE06": 3, "r²SCAN": -15, "PBEsol": 8}}, "VASP's_error_in_b_in_HSE06_percent": -1}}, "⁶⁹Ga": {"I": "3/2", "γ/2π_MHz/T": 10.248, "Q_barn": 0.171, "natural_abundance_percent": 60.108, "tests_on_radicals": {"with s-like spin": {"all_electron_a_in_HSE06_MHz": 1783, "VASP's_error_percent": {"HSE06": 1, "r²SCAN": -4, "PBEsol": 1}}, "with pure p spin": {"all_electron_a_in_HSE06_MHz": -310, "VASP's_error_percent": {"HSE06": 6, "r²SCAN": 39, "PBEsol": 2}}, "VASP's_error_in_b_in_HSE06_percent": 3}}, "³¹P": {"I": "1/2", "γ/2π_MHz/T": 17.251, "natural_abundance_percent": 100.0, "tests_on_radicals": {"with s-like spin": {"all_electron_a_in_HSE06_MHz": 1159, "VASP's_error_percent": {"HSE06": 2, "r²SCAN": -4, "PBEsol": 3}}, "with pure p spin": {"all_electron_a_in_HSE06_MHz": 131, "VASP's_error_percent": {"HSE06": 14, "r²SCAN": -21, "PBEsol": 31}}, "VASP's_error_in_b_in_HSE06_percent": -1}}}, "about_the_shells": "No symmetry was imposed on the runs. The approximate point group has those of the crystal's operations that keep the nearby atoms within 0.07 Å (0.2 Å in a flexible network, if its bonds match), and the main spins and their couplings within 15%, in HSE06 or on a mesh if one was run. Spins and tensors are averaged over it, since the supercell and its k-point often have less symmetry than the defect. Where they split like nuclei by more than that, the group found is too low. A shell is the nuclei of one element that lie about as far from the defect's middle and whose principal values match within about 5% of the largest, by symmetry or by chance. Its values are their mean, and its place, neighbours and axis are those of one of them. Only the defect's own atoms, those with the most spin and the most strongly coupled are given, and none that lies nearly as close to the defect's image in the next cell. The values are for one frozen structure, whose spin can be gathered on fewer atoms than ESR finds. A real centre that hops or tunnels between like distortions shows their average, and one on another of the host's sites may differ.", "approximate_point_group": "Cs", "shells": [{"nucleus": "²⁹Si", "count": 1, "role": "the defect's own and the one with the most spin in HSE06", "place_Å": "0.67 -0.67 0.67", "neighbours": "3 P at 2.29 Å", "spin_on_each_atom": {"HSE06": 0.378, "DD-PBE0": 0.355, "r²SCAN": 0.376, "PBEsol": 0.327, "PBEsol on the mesh": 0.31}, "spin_in_its_sphere_in_HSE06": {"s": 0.068, "p": 0.117, "d": -0.001}, "isotropic_a_MHz": {"HSE06": -616, "DD-PBE0": -579, "r²SCAN": -639, "PBEsol": -550, "PBEsol on the mesh": -520}, "axial_b_MHz": {"HSE06": -38.4, "DD-PBE0": -35.4, "r²SCAN": -37.6, "PBEsol": -31.2, "PBEsol on the mesh": -30.0}, "principal_values_in_HSE06_MHz": [-693, -578, -578], "axis_of_b_in_HSE06": "0.56 -0.59 0.59"}, {"nucleus": "⁶⁹Ga", "count": 2, "place_Å": "-1.99 1.82 0.44", "from_the_nearest_atom_with_the_most_spin_Å": 3.65, "neighbours": "3 P at 2.38 to 2.44 Å", "spin_on_each_atom": {"HSE06": 0.09, "DD-PBE0": 0.085, "r²SCAN": 0.086, "PBEsol": 0.081, "PBEsol on the mesh": 0.084}, "spin_in_its_sphere_in_HSE06": {"s": 0.025, "p": 0.037, "d": 0.005}, "isotropic_a_MHz": {"HSE06": 387, "DD-PBE0": 372, "r²SCAN": 386, "PBEsol": 350, "PBEsol on the mesh": 372}, "axial_b_MHz": {"HSE06": 16.8, "DD-PBE0": 15.7, "r²SCAN": 16.9, "PBEsol": 13.8, "PBEsol on the mesh": 14.5}, "principal_values_in_HSE06_MHz": [421, 374, 368], "axis_of_b_in_HSE06": "-0.38 0.57 0.73"}, {"nucleus": "³¹P", "count": 2, "place_Å": "-3.39 0.70 -3.37", "from_the_nearest_atom_with_the_most_spin_Å": 5.89, "neighbours": "4 Ga at 2.35 to 2.38 Å", "spin_on_each_atom": {"HSE06": 0.042, "DD-PBE0": 0.042, "r²SCAN": 0.044, "PBEsol": 0.041, "PBEsol on the mesh": 0.044}, "spin_in_its_sphere_in_HSE06": {"s": 0.004, "p": 0.022, "d": 0.001}, "isotropic_a_MHz": {"HSE06": 81.5, "DD-PBE0": 76.9, "r²SCAN": 89.3, "PBEsol": 76.4, "PBEsol on the mesh": 68.6}, "axial_b_MHz": {"HSE06": 14.4, "DD-PBE0": 14.2, "r²SCAN": 14.6, "PBEsol": 13.6, "PBEsol on the mesh": 15.2}, "principal_values_in_HSE06_MHz": [110, 67.9, 66.2], "axis_of_b_in_HSE06": "0.62 -0.45 0.64"}, {"nucleus": "³¹P", "count": 2, "place_Å": "2.02 0.58 2.02", "from_the_nearest_atom_with_the_most_spin_Å": 2.29, "neighbours": "1 Si at 2.29 Å and 3 Ga at 2.39 Å", "spin_on_each_atom": {"HSE06": 0.049, "DD-PBE0": 0.049, "r²SCAN": 0.047, "PBEsol": 0.049, "PBEsol on the mesh": 0.049}, "spin_in_its_sphere_in_HSE06": {"s": 0.003, "p": 0.021, "d": 0.003}, "isotropic_a_MHz": {"HSE06": 67.1, "DD-PBE0": 66.9, "r²SCAN": 76.1, "PBEsol": 70.2, "PBEsol on the mesh": 66.5}, "axial_b_MHz": {"HSE06": 15.9, "DD-PBE0": 15.7, "r²SCAN": 14.9, "PBEsol": 14.8, "PBEsol on the mesh": 15.3}, "principal_values_in_HSE06_MHz": [99.0, 53.0, 49.4], "axis_of_b_in_HSE06": "0.71 0.16 0.68"}, {"nucleus": "⁶⁹Ga", "count": 2, "place_Å": "3.43 -3.43 0.73", "from_the_nearest_atom_with_the_most_spin_Å": 3.91, "neighbours": "4 P at 2.35 to 2.39 Å", "spin_on_each_atom": {"HSE06": 0.023, "DD-PBE0": 0.023, "r²SCAN": 0.024, "PBEsol": 0.024, "PBEsol on the mesh": 0.022}, "spin_in_its_sphere_in_HSE06": {"s": 0.005, "p": 0.016, "d": 0.003}, "isotropic_a_MHz": {"HSE06": 80.5, "DD-PBE0": 83.3, "r²SCAN": 84.6, "PBEsol": 89.9, "PBEsol on the mesh": 71.7}, "axial_b_MHz": {"HSE06": 7.27, "DD-PBE0": 7.07, "r²SCAN": 7.51, "PBEsol": 6.73, "PBEsol on the mesh": 6.74}, "principal_values_in_HSE06_MHz": [95.0, 73.7, 72.7], "axis_of_b_in_HSE06": "0.51 -0.52 0.68"}, {"nucleus": "³¹P", "count": 1, "place_Å": "-0.59 -2.02 2.02", "from_the_nearest_atom_with_the_most_spin_Å": 2.29, "neighbours": "1 Si at 2.29 Å and 3 Ga at 2.39 Å", "spin_on_each_atom": {"HSE06": 0.039, "DD-PBE0": 0.04, "r²SCAN": 0.037, "PBEsol": 0.041, "PBEsol on the mesh": 0.039}, "spin_in_its_sphere_in_HSE06": {"s": 0.003, "p": 0.017, "d": 0.003}, "isotropic_a_MHz": {"HSE06": 50.7, "DD-PBE0": 52.7, "r²SCAN": 58.1, "PBEsol": 58.9, "PBEsol on the mesh": 52.4}, "axial_b_MHz": {"HSE06": 13.3, "DD-PBE0": 13.2, "r²SCAN": 12.4, "PBEsol": 12.7, "PBEsol on the mesh": 12.4}, "principal_values_in_HSE06_MHz": [77.3, 39.1, 35.6], "axis_of_b_in_HSE06": "-0.07 -0.71 0.71"}, {"nucleus": "⁶⁹Ga", "count": 1, "place_Å": "0.73 -3.43 3.43", "from_the_nearest_atom_with_the_most_spin_Å": 3.9, "neighbours": "4 P at 2.35 to 2.39 Å", "spin_on_each_atom": {"HSE06": 0.019, "DD-PBE0": 0.02, "r²SCAN": 0.02, "PBEsol": 0.021, "PBEsol on the mesh": 0.019}, "spin_in_its_sphere_in_HSE06": {"s": 0.004, "p": 0.013, "d": 0.003}, "isotropic_a_MHz": {"DD-PBE0": 67.6, "r²SCAN": 68.1, "PBEsol": 75.1, "PBEsol on the mesh": 58.2}, "axial_b_MHz": {"HSE06": 6.25, "DD-PBE0": 6.14, "r²SCAN": 6.42, "PBEsol": 5.97, "PBEsol on the mesh": 5.79}, "principal_values_in_HSE06_MHz": [76.5, 58.2, 57.3], "axis_of_b_in_HSE06": "0.66 -0.53 0.53"}, {"nucleus": "⁶⁹Ga", "count": 2, "place_Å": "-4.75 4.74 0.69", "from_the_nearest_atom_with_the_most_spin_Å": 7.66, "neighbours": "4 P at 2.36 to 2.37 Å", "spin_on_each_atom": {"HSE06": 0.01, "DD-PBE0": 0.01, "r²SCAN": 0.01, "PBEsol": 0.01, "PBEsol on the mesh": 0.009}, "spin_in_its_sphere_in_HSE06": {"s": 0.002, "p": 0.006, "d": 0.001}, "isotropic_a_MHz": {"PBEsol": 36.7, "PBEsol on the mesh": 27.6}, "axial_b_MHz": {"HSE06": 2.7, "DD-PBE0": 2.66, "r²SCAN": 2.82, "PBEsol": 2.57, "PBEsol on the mesh": 2.42}, "principal_values_in_HSE06_MHz": [40.9, 33.1, 32.4], "axis_of_b_in_HSE06": "-0.45 0.43 0.78"}], "agreement_between_methods": {"about": "Each is against HSE06. The overlap is 1 − Σ|s − s′|/Σ(|s| + |s′|) over all atoms, and is 1 where their spins are the same. The counts and the mean are over the shells above that have a principal value of 5 MHz or more in HSE06, and the mean is of the changes' sizes, in the principal value whose axis lies nearest to that of HSE06's largest.", "DD-PBE0": {"overlap_of_the_atoms'_spins": 0.97, "shells_with_the_same_sign_of_a": "8 of 8", "same_strongest_shell": true, "mean_change_in_the_largest_principal_value_percent": 3}, "r²SCAN": {"overlap_of_the_atoms'_spins": 0.98, "shells_with_the_same_sign_of_a": "8 of 8", "same_strongest_shell": true, "mean_change_in_the_largest_principal_value_percent": 5}, "PBEsol": {"overlap_of_the_atoms'_spins": 0.93, "shells_with_the_same_sign_of_a": "8 of 8", "same_strongest_shell": true, "mean_change_in_the_largest_principal_value_percent": 8}}, "host_crystal": {"space_group": "F-43m", "primitive_cell_Å": ["2.7260 -2.7260 0.0000", "-2.7260 0.0000 -2.7260", "2.7260 2.7260 0.0000"], "supercell_matrix": [[-3, -6, -3], [-3, 0, 3], [-3, 0, -3]], "nearest_image_Å": 16.4}, "run_times": ["a rough start in PBEsol or PBEsol+U, an HSE06 relaxation, and the couplings in HSE06 and then in the three other methods, and in PBEsol on a mesh, in VASP (215 atoms): 3,912 s on 32 vCPUs (Intel Xeon)."]}